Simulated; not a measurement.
{"formula": "Sb2S3", "space_group": "C2/m", "property": "quasiparticle band gap", "method": {"name": "G₀W₀ from r²SCAN, without phonons or spin–orbit coupling, but for the values that name the coupling", "program": "dft", "known_error": "In our tests on 16 semiconductors with heavy atoms, none an oxide, G₀W₀ from r²SCAN missed the measured band gap by 0.2 eV on average without spin–orbit coupling, and by 0.13 with it."}, "notes": ["For the gap with spin–orbit coupling, each band edge is moved as the coupling moves it in r²SCAN.", "The DFT code gives the quasiparticle levels, and our own scripts extrapolate them in plane waves and k-points and interpolate them onto a denser mesh of k-points.", "Coordinates of k are in the reciprocal axes of the conventional cell."], "caution": "The crystal's structure or ground state is in some doubt; see the notes after the results.", "structure": {"cell": {"a": 14.374, "b": 3.793, "c": 9.482, "beta": 97.82}, "sites": [["Sb", "4i", 0.0068, 0, 0.2928], ["Sb", "4i", 0.2461, 0, 0.6832], ["S", "4i", 0.1509, 0, 0.1715], ["S", "4i", 0.3533, 0, 0.5034], ["S", "4i", 0.4301, 0, 0.1468]], "relaxed_in": "r²SCAN+rVV10", "starting_structure": "a guess, made by putting other elements into another crystal's structure, and relaxing or resizing it with learned potentials"}, "values": {"band_gap_eV": 1.91, "gap_type": "indirect, but nearly direct", "valence_top_at": "Γ", "conduction_bottom_at": "near k = (0.84, 0, −0.07)", "least_direct_gap_eV": 1.94, "least_direct_gap_at": "near k = (0.8, 0, −0.13)", "numerical_error_eV": 0.06, "quasiparticle_weight_at_valence_top": 0.74, "quasiparticle_weight_at_conduction_bottom": 0.78, "gap_between_the_same_states_in_r²SCAN_eV": 1.38, "gap_between_the_same_states_with_bare_exchange_eV": 6.5, "band_gap_with_spin_orbit_eV": 1.87, "least_direct_gap_with_spin_orbit_eV": 1.89}, "measured": ["Measured on Sb2S3 (stibnite, Pnma): band gap 1.72 eV.", "Measured on Sb2S3 (Pnma): band gap 1.62 eV.", "Measured on Sb2S3 (orthorhombic): band gap 1.7 eV (0 K, approximate).", "Measured on Sb2S3 (Pnma): smallest direct gap 1.72 eV (single crystal, direct, optical absorption)."], "ground_state": {"method": "r²SCAN+rVV10", "program": "dft", "energy_above_hull_meV_per_atom": 41, "band_gap_eV": 1.35, "band_gap_with_spin_orbit_eV": 1.31, "magnetic_order": "none"}, "notes_on_the_results": {"notes": ["G₀W₀ starts from r²SCAN without rVV10, whose gap on this structure is 1.37 eV.", "Other k-points, in another valley or along a flat band, lie so near an edge in energy that whether the gap is direct is too close to tell. Taken at face value, the valence band is about as high at a point near k = (0.8, 0, −0.24) as at Γ, and the conduction band is 0.02 eV higher at a point near k = (0.15, 0, 0.26) than at a point near k = (0.84, 0, −0.07).", "On 60 k-points, with the screening and the empty bands cut off at 100 eV, G₀W₀'s gap is an unconverged 1.80 eV. Extrapolating the mesh, from 24 and 60 points, changes that by −0.01 eV. Extrapolating the basis, by runs with harder PAW files and cutoffs of up to 260 eV on a coarser mesh, and by a remainder that is fitted to higher cutoffs in small cells, changes it by +0.12 eV. An edge lies between the mesh's points, where the correction is interpolated. The numerical error is about ±0.06 eV, mostly from the basis.", "The remaining notes are on the crystal's structure and ground state.", "Started from a learned potential's guess instead, DFT relaxes the crystal into another form, with space group C2/m and 24.91 Å³ per atom, which is 13 meV per atom lower.", "The crystal lies 41 meV per atom above another structure of this formula, one from the Materials Project in space group Pnma."]}, "run_times": {"this_property": ["G₀W₀@r²SCAN quasiparticle energies with their ground state, 3 runs (10 atoms): from 13 s (24 k-points, 629 bands, 100 eV screening cutoff) to 67 s (4 k-points, 2,498 bands, 260 eV screening cutoff) on 16 vCPUs, summing to 2.3 min.", "G₀W₀@r²SCAN quasiparticle energies with their ground state, 3 runs (10 atoms, 4 k-points): from 13 s (629 bands, 100 eV screening cutoff) to 51 s (1,292 bands, 165 eV screening cutoff) on 4 vCPUs (Intel Xeon), summing to 1.8 min.", "r²SCAN+rVV10 single point with band energies, 2 runs (10 atoms, 40 k-points): 12 s (bands at 5 k-points) and 16 s (bands at 21 k-points) on 4 vCPUs (Intel Xeon).", "r²SCAN single point, 2 runs (10 atoms): 8 s (40 k-points) and 14 s (144 k-points) on 4 vCPUs (AMD EPYC).", "r²SCAN single point with band energies (10 atoms, 40 k-points, bands at 98 k-points): 8 s on 16 vCPUs (AMD EPYC).", "r²SCAN single point with band energies, 3 runs (10 atoms, 40 k-points): from 8 s (bands at 10 k-points) to 13 s (bands at 65 k-points) on 4 vCPUs (AMD EPYC), summing to 34 s.", "r²SCAN+SOC single point with band energies (10 atoms, 40 k-points, with a search for the band edges over many further k-points): 7 s on 16 vCPUs (AMD EPYC).", "r²SCAN single point with band energies (10 atoms, 40 k-points, bands at 5 k-points): 9 s on 4 vCPUs (Intel Xeon).", "Together these used 54 vCPU-minutes."]}}